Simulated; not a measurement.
{"formula": "Cs3LiF4", "space_group": "C2/m", "property": "lattice thermal conductivity", "of": {"temperature_K": 600}, "method": {"name": "the phonons' Boltzmann equation with three-phonon, four-phonon and isotope scattering, and wave-like tunnelling between branches, on forces from r²SCAN", "program": "The DFT code, phono3py 4.13 and FourPhonon 1.3, with our own scripts for the force constants", "known_error": "In our tests near 300 K, some in PBEsol, crystals that were too anharmonic for this method or had imaginary modes came out at 0.3 to 4 times the measured value."}, "notes": ["The crystal is taken as perfectly ordered, and any mixing of its elements on one kind of site, as in a solid solution, would usually lower the conductivity, and greatly if their masses differ widely.", "An element's sites are numbered in the order in which the structure lists them.", "Wavevectors q are in the reciprocal axes of the conventional cell.", "The remaining notes are on the crystal's structure and ground state.", "The gap of a halide in r²SCAN is typically 25 to 35% too narrow, by our tests."], "caution": "Some of these results are doubtful; see the notes after them.", "structure": {"cell": {"a": 13.677, "b": 6.038, "c": 8.869, "beta": 104.09}, "sites": [["Cs", "4i", 0.0721, 0, 0.7335], ["Cs", "4i", 0.1906, 0, 0.1485], ["Cs", "4i", 0.3672, 0, 0.5979], ["Li", "4i", 0.4198, 0, 0.0415], ["F", "4g", 0, 0.2681, 0], ["F", "4i", 0.1442, 0, 0.4526], ["F", "4i", 0.2956, 0, 0.8946], ["F", "4i", 0.4122, 0, 0.2528]], "relaxed_in": "r²SCAN", "starting_structure": "a calculated one from the Materials Project"}, "values": {"conductivity_W_per_m_K": null}, "ground_state": {"method": "r²SCAN", "program": "dft", "energy_above_hull_meV_per_atom": 12, "magnetic_order": "none"}, "notes_on_the_results": {"notes": ["The conductivity isn't settled, since in displacements as large as thermal motion's at 600 K the cubic forces are 42.0% of the harmonic ones, and we trust force constants of the lattice at rest only up to 30%. The fitted force constants give no imaginary phonon.", "Its phonons' widths are on average 33.3% of their frequencies, counting none as over 100%, where we trust this perturbation theory only up to 8%. Without four-phonon scattering, whose calculated rates are unsure once they are so high, the mean width would be 20.0%. The solution itself came to 0.41 W/(m K), as a mean over directions. That and the figures below may be far off, and count as no values. In our tests, crystals that were too anharmonic mostly came out at 0.4 to 0.9 times their measured conductivities, but CuI at 4 times. The force constants were fitted to the forces in 86 randomly displaced supercells, with Born charges found by perturbation theory with r²SCAN.", "By direction, the solution came to 0.44 W/(m K) along a, 0.39 along b and 0.40 along c, and its principal values are 0.39, 0.39 and 0.44. The lowest lies along b.", "The heat capacity is 1.83 MJ/(m³ K). In displacements as large as classical thermal motion's, the cubic forces are 42% of the harmonic ones. The strongest bonds set that figure, which says little of a loosely held atom. Over all the modes, most of which carry little heat, the phonons' widths are on average 33.3% of their frequencies, and would be 20.0% without four-phonon scattering. Four-phonon collisions make 33% of the scattering of those that carry the heat.", "Half of the heat is carried by phonons below 28 cm⁻¹, and nine tenths below 129, in a spectrum that reaches 558 and whose widest gap runs from 329 to 427. Half is carried by free paths of over 2.5 nm, in modes that hold 0.77% of the heat capacity. Half is carried by phonons that are faster than 1.4 km/s, and half by those that live longer than 1.5 ps. These medians follow whichever modes still carry the heat, so more scattering can raise them.", "By frequency, in steps of 25 cm⁻¹ from zero, the shares of the heat are 44, 31, 10, 4, 1, 1, 2, 2 and 1%, with 4% above 225. By branch, counted from the lowest at each wavevector, the first 6 carry 26, 22, 18, 4, 1 and 1%, and the other 42 together 27%.", "These are the 8 modes with the largest shares of the heat on this mesh of 378 wavevectors, each with its number of equivalent wavevectors, its frequency, speed and lifetime, and their joint share: branch 3 at q = (0, 1/9, 0), ×2, 21 cm⁻¹, 3.2 km/s, 3.6 ps, 3.0%; branch 3 at q = (0, 1/9, 1/7), ×4, 24 cm⁻¹, 2.8 km/s, 2.8 ps, 2.9%; branch 1 at q = (0, 1/9, 0), ×2, 8 cm⁻¹, 1.2 km/s, 24 ps, 2.8%; branch 1 at q = (1/3, 0, 0), ×2, 12 cm⁻¹, 1.4 km/s, 12 ps, 2.4%; branch 3 at q = (1/3, 1/9, 0), ×4, 32 cm⁻¹, 2.9 km/s, 1.7 ps, 2.3%; branch 2 at q = (0, 1/9, 0), ×2, 9 cm⁻¹, 1.4 km/s, 15 ps, 2.2%; branch 1 at q = (0, 0, 1/7), ×2, 7 cm⁻¹, 1.2 km/s, 18 ps, 1.8%; branch 3 at q = (0, 0, 1/7), ×2, 17 cm⁻¹, 3.0 km/s, 2.9 ps, 1.7%. The modes nearest Γ also stand for the longer waves that the mesh misses, so their shares, and those of the lowest frequencies, depend on the mesh. The four-phonon rates are sampled at random, so the lifetime and share of a mode that is scattered mostly that way can be far off.", "It would be 18% higher without four-phonon scattering, the same with one isotope of each element, and the same by relaxation times. Tunnelling between modes gives 68% of it, or 0.28 W/(m K), which is left out of the shares of the heat above. Our own correction for the longest sound waves, which phono3py's mesh samples poorly, gives 5% of the conductivity. In grains of 100 nm, whose walls scatter every phonon, it is 0.40 W/(m K), or 98% as much. That includes 0.28 W/(m K) of tunnelling, which was calculated again with the walls' scattering added to the modes' widths. Of the heat in those grains, tunnelling aside, half is carried below 29 cm⁻¹ and nine tenths below 143, and the lowest three branches carry 65%. With tunnelling, the conductivity within such a grain is 0.44 W/(m K) along a, 0.38 along b and 0.40 along c. Tunnelling isn't calculated again for the mean values without four-phonon scattering and with one isotope of each element, but is held at 0.28 W/(m K).", "By the fitted force constants, the lowest optical mode at Γ is 42 cm⁻¹, moving the atoms mostly along b, with 93% of its kinetic energy on Cs (46% on Cs1 and 28% on Cs2); and the lowest mode of the waves that double the cell, at q = (0, 0, 1/2), is 23 cm⁻¹, moving the atoms mostly along b, with 82% of its kinetic energy on Cs (48% on Cs2 and 23% on Cs1) and 16% on F. Under 40 cm⁻¹ the fit can be off by tens of cm⁻¹, and can hide a weak instability. A mode can be low because its atoms are heavy, so these shares needn't show which atom is held most loosely.", "At 600 K its phonons are strongly damped. Heat then also shifts their frequencies, which is left out, and can change the value by a third or more.", "A separate calculation of its harmonic spectrum, by frozen waves, found no imaginary mode at its own wavevectors."]}, "run_times": {"this_property": ["Drawing of randomly displaced supercells: 2 s on 4 vCPUs (AMD EPYC).", "r²SCAN single point, 74 runs: from 5 s (80 atoms, 2 k-points) to 57 s (80 atoms, 6 k-points) on 16 vCPUs, summing to 20 min.", "r²SCAN single point, 16 runs: from 22 s to 31 s (both of those: 64 atoms, 2 k-points) on 4 vCPUs (Intel Xeon), summing to 6.9 min.", "r²SCAN DFPT permittivity and Born charges with their ground state (16 atoms, 30 k-points, further k-points of its own for the field's response): 13 s on 16 vCPUs (Intel Xeon).", "phono3py and FourPhonon, phonon Boltzmann transport with three-phonon scattering and randomly sampled four-phonon processes, after a fit of force constants to given forces (16 atoms, 378 three-phonon q-points): 4.3 min on 16 vCPUs (Intel Xeon).", "Together these used 6.9 vCPU-hours."]}}